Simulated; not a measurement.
{"formula": "FeP3O9", "space_group": "P-1", "property": "Bader charges", "method": {"name": "r²SCAN+U (U = 2.5 eV on Fe), with Bader's analysis of the density", "program": "our DFT code", "known_error": "In our tests on over 100 crystals, our DFT code's and VASP's mean charges of an element differed by 0.01 e in the median, and by about 0.3 e at most, in perchlorates, where our DFT code's match a calculation with all the electrons."}, "notes": ["Sites are numbered by element in the order of the structure's list, and are given only where an element's atoms differ by 0.05 e or more.", "A Bader charge is not an oxidation state: in a salt it's usually smaller, and in an alloy it also counts how the atoms share the space.", "Our own script averages the atoms' charges, and gives any maximum of the density on a bond between two like atoms of a non-metal or metalloid to those atoms.", "The remaining notes are on the crystal's structure and ground state.", "In our tests on oxides, the gap in r²SCAN with a U missed measured ones by 0.5 eV on average, and was about as often too wide as too narrow.", "r²SCAN+U can choose the wrong magnetic order, or give one to a crystal that really has none."], "caution": "The crystal's structure or ground state is in some doubt; see the notes after the results.", "structure": {"cell": {"a": 6.573, "b": 6.822, "c": 7.269, "alpha": 102.44, "beta": 92.68, "gamma": 93.59}, "sites": [["Fe", "2i", 0.1585, 0.0991, 0.3584], ["P", "2i", 0.1422, 0.2109, 0.9488], ["P", "2i", 0.3326, 0.4475, 0.7051], ["P", "2i", 0.3353, 0.8889, 0.7037], ["O", "2i", 0.0525, 0.8534, 0.1706], ["O", "2i", 0.1265, 0.2497, 0.1576], ["O", "2i", 0.1689, 0.9202, 0.563], ["O", "2i", 0.1746, 0.3416, 0.5526], ["O", "2i", 0.2514, 0.4036, 0.902], ["O", "2i", 0.2878, 0.6818, 0.7547], ["O", "2i", 0.3023, 0.0409, 0.8977], ["O", "2i", 0.4488, 0.0769, 0.3393], ["O", "2i", 0.452, 0.5862, 0.3129]], "relaxed_in": "r²SCAN+U (U = 2.5 eV on Fe)", "starting_structure": "a calculated one from the Alexandria database"}, "values": {"mean_charges_e": {"Fe": 2.08, "P": 3.88, "O": -1.53}, "charges_of_unlike_sites_e": {"P1": 3.89, "P2": 3.85, "P3": 3.91, "O1": -1.49, "O2": -1.48, "O3": -1.51, "O4": -1.47, "O5": -1.59, "O6": -1.6, "O7": -1.6, "O8": -1.5, "O9": -1.5}, "mean_basin_volumes_Å3": {"Fe": 7.7, "P": 2.8, "O": 15.6}}, "ground_state": {"method": "r²SCAN+U", "program": "our DFT code", "energy_above_hull_meV_per_atom": 61, "magnetic_order": "antiferromagnetic"}, "notes_on_the_results": {"notes": ["The remaining notes are on the crystal's structure and ground state.", "The crystal lies 61 meV per atom above another structure of this formula, a measured one (COD 1520966) in space group Cc."]}, "run_times": {"this_property": ["Our DFT code, r²SCAN+U single point with Bader charges (52 atoms, 72 k-points, spin-polarised): 2.9 min on 16 vCPUs (Intel Xeon)."]}}